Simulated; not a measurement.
{"formula": "Mn2CoPt5", "space_group": "Pbam", "property": "magnetic ground state among collinear orders", "method": {"name": "r²SCAN", "program": "dft", "known_error": "On metals of V to Ni other than oxides and halides in our tests, it told rightly whether a magnet has a net moment or is an antiferromagnet in 82 of 96, made strong magnets' net moments 14% too large on average, and gave moments to 13 of 22 that have no magnetic order. Its competing phases and elements may have used any of our builds. Put on one zero, their energies agreed within 0.13 meV per atom in nine of ten, but about one magnetic run in fifty ended in another state."}, "notes": ["The moments are spins alone, and a site's is that within a sphere whose radius is about 0.4 of its atom's shortest bond.", "A label such as Pt1 counts that element's sites, in the structure's order.", "The values with spin–orbit coupling rest on a further run, with no atom moved and the spins started along c. All the others leave it out.", "r²SCAN puts the magnetic metals Cr, Fe and Co too low in energy beside many of their compounds, so one that has been made can seem unstable, most of all where that element is among its competing phases.", "Plain r²SCAN's moments in the antiferromagnetic metals that we tested were about right where the measured ones are large, but 1 to 2 μB too high where those are about 2 μB or less. Plain r²SCAN also gives moments, small or large, to many metals that have no magnetic order."], "caution": "Some of these results are doubtful; see the notes after them.", "values": {"magnetic_order": "antiferromagnetic", "kind_of_order_is_decided_in_this_method": true, "net_moment_μB_per_formula_unit": 0.0, "site_moments_μB": {"Mn": [4.0, -4.0], "Co": [2.18, -2.18], "Pt1": [0.24, -0.24], "Pt2": [0.24, -0.24], "Pt3": [0.07, -0.07]}, "with_spin_orbit": {"sizes_of_spin_moments_μB": {"Mn": 3.98, "Co": 2.16, "Pt": {"from": 0.06, "to": 0.22}}}, "without_it_on_the_same_k_points": {"sizes_of_spin_moments_μB": {"Mn": 4.0, "Co": 2.17, "Pt": {"from": 0.07, "to": 0.23}}}, "list_of_orders": [{"order": "the ground state's order (spins opposed in none of the Co–Mn pairs at 2.77 Å, none of the Mn–Mn pairs at 3.85 Å, all at 3.87 Å, none of the Co–Mn pairs at 4.71 Å and all at 4.73 Å)", "energy_meV_per_magnetic_atom": -14.6}, {"order": "spins opposed in none of the Co–Mn pairs at 2.77 Å, 1/3 of the Mn–Mn pairs at 3.85 Å, half at 3.87 Å, all of the Co–Mn pairs at 4.71 Å and half at 4.73 Å", "energy_meV_per_magnetic_atom": -12.0}, {"order": "parallel spins", "energy_meV_per_magnetic_atom": 0}, {"order": "Co opposed to Mn (spins opposed in all of the Co–Mn pairs at 2.77 Å, none of the Mn–Mn pairs at 3.85 Å, none at 3.87 Å, all of the Co–Mn pairs at 4.71 Å and all at 4.73 Å)", "energy_meV_per_magnetic_atom": 25}]}, "structure": {"cell": {"a": 5.503, "b": 10.978, "c": 3.861}, "sites": [["Mn", "4g", 0.239, 0.374, 0], ["Co", "2b", 0, 0, 0.5], ["Pt", "2d", 0, 0.5, 0.5], ["Pt", "4g", 0.2331, 0.1179, 0], ["Pt", "4h", 0.0162, 0.7542, 0.5]], "relaxed_in": "r²SCAN", "starting_structure": "a calculated one from the Alexandria database"}, "ground_state": {"method": "r²SCAN", "program": "dft", "energy_above_hull_meV_per_atom": 19}, "notes_on_the_results": {"notes": ["By their coarse meshes of k-points, the list's energies can be several meV off.", "Spins are parallel out to 3.82 Å, and opposed in half of the Mn–Mn pairs at 3.87 Å and in none at 3.99 Å. The spins form (010) layers 1.4 to 2.7 Å apart, three up and three down.", "This is the lowest state found from 25 collinear starts. The list's distances and energies, per Mn or Co atom, are from rougher runs with fewer k-points, on the structure relaxed from parallel spins. With the two compared states relaxed and with the full k-points, this state lies 15.8 meV per Mn or Co atom below parallel spins. The list leaves out further states, from +2.3 up.", "By our own fit to the orders' energies, the couplings compete. So a non-collinear order, which this search leaves out, may be lower."]}}